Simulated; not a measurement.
{"formula": "MgGa9Al2", "space_group": "P4/mmm", "property": "electric field gradients and quadrupole couplings", "method": {"name": "r²SCAN", "program": "dft", "known_error": "In our tests on 74 crystals, 83 quadrupole couplings of various elements lay typically 10% from the measured ones, and within 25% four times in five, though small ones can be far off."}, "caution": "Some of these results are doubtful; see the notes after them.", "structure": {"cell": {"a": 4.152, "c": 12.13}, "sites": [["Mg", "1a", 0, 0, 0], ["Ga", "1c", 0.5, 0.5, 0], ["Ga", "2e", 0, 0.5, 0.5], ["Ga", "2h", 0.5, 0.5, 0.3352], ["Ga", "4i", 0, 0.5, 0.1716], ["Al", "2g", 0, 0, 0.3328]], "relaxed_in": "r²SCAN", "starting_structure": "a calculated one from the Alexandria database"}, "values": {"sites": null}, "ground_state": {"method": "r²SCAN", "program": "dft", "energy_above_hull_meV_per_atom": 112, "magnetic_order": "none"}, "notes_on_the_results": {"notes": ["The gradients are for atoms at rest. Vzz is the tensor's principal value of largest size, in 10²¹ V/m², and η its asymmetry. C_Q is the size of eQVzz/h, for ²⁷Al, which has spin 5/2 and Q = +146.6 mb (Stone, IAEA, INDC(NDS)-0833, 2021). A site's number counts its element's sites in the structure's order. None is given as a value, since a gradient at Al didn't settle.", "The gradient at Al didn't settle, since its Vzz of about −0.12 changes by 0.06 on a coarser mesh of k-points.", "Vzz at other sites: Mg under 0.005 in size, Ga1 +2.72, Ga2 +1.80, Ga3 +0.83, Ga4 +2.59. Vzz at Ga3 is unsure, since it changes much with the k-points.", "At another element's site that isn't called unsure, a coarser mesh of k-points may change the gradient by up to a quarter, or by 0.04 × 10²¹ V/m² where it is small."]}, "run_times": {"this_property": ["r²SCAN single point with electric field gradients (12 atoms, 968 k-points): 10 s on 16 vCPUs (AMD EPYC).", "r²SCAN single point with electric field gradients (12 atoms, 432 k-points): 17 s on 4 vCPUs (AMD EPYC).", "Together these used 3.8 vCPU-minutes."]}}